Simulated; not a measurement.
{"formula": "TiV4Ir5", "space_group": "Pmma", "property": "electric field gradients and quadrupole couplings", "method": {"name": "r²SCAN", "program": "dft", "known_error": "These runs use the DFT code's usual PAW data, as the ground state did."}, "notes": ["The gradients are for atoms at rest. Vzz is the tensor's principal value of largest size. A coupling is the size of eQVzz/h, for the isotope's tabulated quadrupole moment Q (Stone, IAEA, INDC(NDS)-0833, 2021). A site's number counts its element's sites in the structure's order.", "Spin–orbit coupling is left out, which can move the gradients at and beside Ir. In our tests it moved some heavy elements' by next to nothing, and Bi's in Bi₂Se₃ by over half.", "The gradients are those of the magnetic state, whose order, uneven filling of the orbitals or slight distortion can give a site a gradient or an asymmetry that the structure's symmetry forbids. Where it makes a site's atoms differ, the largest is given. An NQR line leaves out the hyperfine field of that order, which would split it.", "The remaining notes are on the crystal's structure and ground state.", "r²SCAN can give a metal moments that are too large, or that the real one lacks, and can choose the wrong order."], "caution": "Some of these results are doubtful; see the notes after them.", "structure": {"cell": {"a": 4.013, "b": 17.713, "c": 7.839}, "sites": [["Ti", "2e", 0.25, 0, 0.1004], ["Ti", "2e", 0.25, 0, 0.6494], ["V", "4k", 0.25, 0.1998, 0.5973], ["V", "4k", 0.25, 0.2006, 0.1553], ["V", "4k", 0.25, 0.3971, 0.1089], ["V", "4k", 0.25, 0.4015, 0.6385], ["Ir", "2f", 0.25, 0.5, 0.3751], ["Ir", "2f", 0.25, 0.5, 0.876], ["Ir", "4k", 0.25, 0.0936, 0.3748], ["Ir", "4k", 0.25, 0.1141, 0.8762], ["Ir", "4k", 0.25, 0.2896, 0.8758], ["Ir", "4k", 0.25, 0.307, 0.3753]], "relaxed_in": "r²SCAN", "starting_structure": "a calculated one from the Alexandria database"}, "values": {"sites": {"Ti1": {"Vzz_1e21_V_per_m2": 2.41, "asymmetry": 0.53, "isotope": "49Ti", "quadrupole_coupling_size_MHz": 14.4, "highest_NQR_line_MHz": 3.0}, "Ti2": {"Vzz_1e21_V_per_m2": 1.73, "asymmetry": 0.27, "isotope": "49Ti", "quadrupole_coupling_size_MHz": 10.3, "highest_NQR_line_MHz": 2.2}, "V1": {"Vzz_1e21_V_per_m2": 2.53, "asymmetry": 0.52, "isotope": "51V", "quadrupole_coupling_size_MHz": 3.18, "highest_NQR_line_MHz": 0.662}, "V2": {"Vzz_1e21_V_per_m2": -1.76, "asymmetry": 0.74, "isotope": "51V", "quadrupole_coupling_size_MHz": 2.21, "highest_NQR_line_MHz": 0.447}, "V3": {"Vzz_1e21_V_per_m2": 1.49, "asymmetry": 0.61, "isotope": "51V", "quadrupole_coupling_size_MHz": 1.87, "highest_NQR_line_MHz": 0.385}, "V4": {"Vzz_1e21_V_per_m2": 1.13, "asymmetry": 0.67, "isotope": "51V", "quadrupole_coupling_size_MHz": 1.41, "highest_NQR_line_MHz": 0.289}, "Ir1": {"Vzz_1e21_V_per_m2": 15.7, "asymmetry": 0.38, "Vzz_axis": "along b", "isotope": "191Ir", "quadrupole_coupling_size_MHz": 310, "highest_NQR_line_MHz": 159}, "Ir2": {"Vzz_1e21_V_per_m2": -1.14, "asymmetry": 0.97, "isotope": "191Ir", "quadrupole_coupling_size_MHz": 22.4, "highest_NQR_line_MHz": 12.9}, "Ir3": {"Vzz_1e21_V_per_m2": 11.0, "asymmetry": 0.07, "Vzz_axis": "at 36° to its shortest bond (to V)", "isotope": "191Ir", "quadrupole_coupling_size_MHz": 218, "highest_NQR_line_MHz": 109}, "Ir4": {"Vzz_1e21_V_per_m2": 6.5, "asymmetry": 0.53, "Vzz_axis": "at 58° to its shortest bond (to V)", "isotope": "191Ir", "quadrupole_coupling_size_MHz": 128, "highest_NQR_line_MHz": 67.0}, "Ir5": {"Vzz_1e21_V_per_m2": 5.68, "asymmetry": 0.13, "Vzz_axis": "at 57° to its shortest bond (to V)", "isotope": "191Ir", "quadrupole_coupling_size_MHz": 112, "highest_NQR_line_MHz": 56.2}, "Ir6": {"Vzz_1e21_V_per_m2": 4.84, "asymmetry": 0.16, "Vzz_axis": "at 32° to its shortest bond (to V)", "isotope": "191Ir", "quadrupole_coupling_size_MHz": 95.6, "highest_NQR_line_MHz": 48.0}}}, "ground_state": {"method": "r²SCAN", "program": "dft", "energy_above_hull_meV_per_atom": 50, "magnetic_order": "ferrimagnetic", "kind_of_order_is_decided_in_this_method": false}, "notes_on_the_results": {"notes": ["At Ir2, a coarser mesh of k-points changes the gradient by 20%.", "At Ir6, a coarser mesh of k-points changes the gradient by 7%.", "By Löwdin's projections in the DFT code, Ir1's d orbitals hold 7.96 electrons, and dxy + dx²−y² − (dxz + dyz)/2 − dz² is −0.02, with z along the axis of Vzz; Ir3's d orbitals hold 7.96 electrons, and dxy + dx²−y² − (dxz + dyz)/2 − dz² is −0.01, with z along the axis of Vzz; Ir4's d orbitals hold 7.95 electrons, and dxy + dx²−y² − (dxz + dyz)/2 − dz² is −0.01, with z along the axis of Vzz. These counts move charge from anions to cations, so they compare only between sites with like neighbours, and to about 0.03 electron. A positive imbalance makes Vzz more positive, but uneven p orbitals, which aren't counted, often outweigh it.", "The gradient at Ir1, Ir2, Ir3, Ir4, Ir5 and Ir6 is less sure than the known error says.", "At Ti1, Ti2, V1, V2, V3 and V4, a coarser mesh of k-points may change the gradient by up to a quarter, or by 0.04 × 10²¹ V/m² where it is small.", "Where the asymmetry is near 1, Vzz's sign and axis say little.", "The remaining notes are on the crystal's structure and ground state.", "The crystal's relaxation began in space group P4/mmm with 10 atoms in the primitive cell, and didn't keep that symmetry.", "The magnetic order is undecided, since the lowest states are too close to rank with confidence.", "Against the structure on which the magnetic orders were first compared, the lowest one's relaxation strains the crystal by up to 1.8% and shifts atoms by up to 0.24 Å."]}, "run_times": {"this_property": ["r²SCAN single point with electric field gradients (40 atoms, 180 k-points, spin-polarised): 12 min on 16 vCPUs (Intel Xeon).", "r²SCAN single point with electric field gradients on a coarser k-mesh as a check (40 atoms, 100 k-points, spin-polarised): 3.4 min on 16 vCPUs (Intel Xeon).", "r²SCAN single point (40 atoms, 200 k-points, spin-polarised): 6.9 min on 16 vCPUs (AMD EPYC).", "Together these used 5.9 vCPU-hours."]}}